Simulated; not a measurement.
{"formula": "Ce3CdAlS7", "space_group": "P6_3", "property": "band gap and magnetic moments under pressure", "method": {"name": "r²SCAN, from cells of slightly less and more volume with the shape and atoms relaxed, at 0 K", "program": "dft", "known_error": "In our tests of r²SCAN on nine mostly stiff crystals without moments, the gap's dE/d ln V was on average 1.0 eV from the measured one and its dE/dP 7 meV per GPa, though a soft crystal's error per GPa can be many times that, and those tests say nothing of a magnet's slopes."}, "notes": ["The remaining notes are on the crystal's structure and ground state.", "r²SCAN leaves the 4f electron of trivalent Ce at the Fermi level, which can make an insulator a metal. A partly filled 4f shell has several states in r²SCAN, and a calculation can end in one that is up to 0.1 eV per atom above the lowest.", "r²SCAN can choose the wrong magnetic order, or give one to a crystal that really has none."], "caution": "The crystal's structure or ground state is in some doubt; see the notes after the results.", "structure": {"cell": {"a": 10.148, "c": 6.204}, "sites": [["Ce", "6c", 0.142, 0.3783, 0], ["Cd", "2a", 0, 0, 0.2911], ["Al", "2b", "1/3", "2/3", 0.421], ["S", "2b", "1/3", "2/3", 0.782], ["S", "6c", 0.0985, 0.2502, 0.556], ["S", "6c", 0.1018, 0.5809, 0.2712]], "relaxed_in": "r²SCAN", "starting_structure": "a calculated one from the Materials Project"}, "values": {"gap_slope_with_pressure_meV_per_GPa": null, "gap_slope_with_log_volume_eV": null, "least_direct_gap_slope_with_log_volume_eV": null, "log_moment_slope_with_log_volume": null, "hydrostatic_bulk_modulus_GPa": null}, "ground_state": {"method": "r²SCAN", "program": "dft", "energy_above_hull_meV_per_atom": 20, "band_gap_eV": 0.86, "magnetic_order": "ferromagnetic", "kind_of_order_is_decided_in_this_method": false}, "notes_on_the_results": {"notes": ["Under pressure the cell's shape doesn't follow smoothly, so the numbers that follow may be far off, and don't count as results. With 2% less and more volume (steps of 0.02 in ln V), and the shape and atoms relaxed, in the same magnetic order, the pressure changes by +1.12 and −0.81 GPa, which is a bulk modulus of 48.1 GPa. Each 1% of volume changes a by 0.22% and c by 0.56%. The r²SCAN gap changes by +1 meV when squeezed and by +43 meV when stretched. Those make no single slope. The squeezed side alone gives a dE/d ln V of −0.06 eV and the stretched side 2.16, and neither counts as a result. The least direct gap changes by −12 meV when squeezed and by +29 meV when stretched. Those make no single slope. The squeezed side alone gives a dE/d ln V of 0.58 eV and the stretched side 1.45, and neither counts as a result. The integral of the spin density's size, which is 0.28 μB per atom, changes by −0.35% when squeezed and by +0.72% when stretched, so d ln m/d ln V is 0.27. The net moment doesn't change.", "The remaining notes are on the crystal's structure and ground state.", "The magnetic order is undecided, since the runs disagree on how the lowest states rank.", "Beside the open 4f shell of trivalent Ce, the gap in r²SCAN usually opens at the 4f levels, and one of this size was typically a third of HSE06's in our tests."]}, "run_times": {"this_property": ["r²SCAN relaxation in a fixed cell, with its SCF unconverged, 7 runs (24 atoms, 96 k-points, spin-polarised): 4.5 to 5.7 min each on 16 vCPUs (AMD EPYC), summing to 35 min.", "r²SCAN relaxation in a fixed cell, 7 runs (24 atoms, 96 k-points, spin-polarised): from 28 min (4 steps) to 48 min (10 steps) on 16 vCPUs (AMD EPYC), summing to 4.4 h.", "r²SCAN single point with band energies, 3 runs (24 atoms, 96 k-points, bands at 36 k-points, spin-polarised): 14 to 18 min each on 16 vCPUs (AMD EPYC), summing to 50 min.", "Together these used 93 vCPU-hours."]}}